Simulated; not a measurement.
{"formula": "KGaTe2", "space_group": "C2/c", "property": "refractive index and optical absorption", "method": {"name": "r²SCAN+rVV10 by independent particles, moved to HSE06's gap, without excitons, local fields, phonons or spin–orbit coupling", "program": "dft", "known_error": "In our tests on 54 crystals with direct gaps over 1.2 eV, it missed the refractive index measured below the gap by 3% on average, while Abbe numbers were about a quarter too high, and absorption near the edge was often only half the measured."}, "notes": ["If p, d or f levels of Te form a band edge, spin–orbit coupling mixes them, which can brighten a weak or forbidden transition, though not one that parity forbids, and can shrink the spread between polarisations.", "The onsets share the error of HSE06's gap. In our tests on 150 semiconductors to which it gave 1 to 4 eV, HSE06 missed the measured gap by 0.3 eV on average, and was up to about 1 eV too narrow in ionic ones.", "The remaining notes are on the crystal's structure and ground state.", "A real form can lie above another if it is made at high pressure or temperature. DFT can also misrank two forms, as r²SCAN puts rutile above anatase, and hcp Co above bcc.", "The gap in r²SCAN+rVV10 is typically 20 to 30% too narrow, by our tests.", "With spin–orbit coupling a gap in r²SCAN+rVV10 is usually too narrow, so it needn't be nearer the real one than the gap without."], "caution": "Some of these results are doubtful; see the notes after them.", "structure": {"cell": {"a": 11.776, "b": 11.778, "c": 16.409, "beta": 99.72}, "sites": [["K", "8f", 0.0287, 0.1805, 0.3914], ["K", "8f", 0.2215, 0.4301, 0.1182], ["Ga", "8f", 0.1015, 0.1911, 0.66], ["Ga", "8f", 0.1459, 0.4392, 0.8365], ["Te", "4e", 0, 0.4221, 0.25], ["Te", "4e", 0, 0.9457, 0.25], ["Te", "8f", 0.0492, 0.3142, 0.9377], ["Te", "8f", 0.2038, 0.0617, 0.5634], ["Te", "8f", 0.2391, 0.1836, 0.2539]], "relaxed_in": "r²SCAN+rVV10", "starting_structure": "a calculated one from the Materials Project"}, "values": {"refractive_index_at_long_wavelengths": 2.45, "electronic_permittivity": 6.03, "refractive_index_at_589_nm": 2.72, "refractive_index_at_589_nm_by_polarisation": {"perpendicular to the ab plane": 2.59, "along a": 2.78, "along b": 2.78}, "birefringence_at_long_wavelengths": 0.09, "birefringence_at_589_nm": 0.187, "abbe_number": null, "onset_of_direct_absorption_at_1_per_μm_eV": 2.43, "onset_above_band_gap_eV": 0.31, "onset_of_direct_absorption_at_10_per_μm_eV": 2.84, "direct_absorption_at_589_nm_per_μm": 0, "efficiency_of_an_ideal_solar_cell_0.5_μm_thick_by_direct_absorption_percent": 12.1}, "ground_state": {"method": "r²SCAN+rVV10", "program": "dft", "energy_above_hull_meV_per_atom": 15, "magnetic_order": "none"}, "notes_on_the_results": {"notes": ["Every transition is moved up by 0.47 eV, which makes the least direct gap 2.12 eV, as in HSE06. That is also its band gap.", "The transition across r²SCAN+rVV10's least direct gap, at Γ, is forbidden or nearly so: its Kane energy 2|p|²/m is under 0.01 eV. The first transition at that point whose mean Kane energy is 1 eV or more lies 0.28 eV higher.", "Direct absorption that is under 1 per μm, but can still matter in a thick piece, begins at the least direct gap of 2.12 eV.", "Some polarisation reaches 1 per μm at 2.41 eV, and at 2.80 eV all of them do, a spread of 0.39 eV. The first polarisation lies along a and the last perpendicular to the ab plane, 89° apart.", "Up to 9 eV, the mean ε₂, smoothed by 0.1 eV, has a peak of 11 at 5.8 eV.", "The mean index rises by 0.3160 from 656 to 486 nm, for an Abbe number of 5.4, which doesn't count, since the crystal absorbs at or near those wavelengths.", "Sunlight (AM1.5G) offers 12.2 mA/cm² above the band gap of 2.12 eV, of which a film 500 nm thick on a mirror, with no reflection at its front, absorbs 7.3. With only the radiative loss of a perfect absorber with that gap, a film's efficiency would be 12.1%.", "Spin–orbit coupling, which is left out, narrows the least direct gap by 0.22 eV, and may move the onsets by as much. The absorption at 589 nm could then be much stronger.", "The remaining notes are on the crystal's structure and ground state.", "The crystal lies 15 meV per atom above another structure of this formula, one built by analogy with a form of KAlTe₂, in space group I4/mcm.", "The ground state's band edges weren't searched for again with spin–orbit coupling, so its gap with that may be too wide."]}, "run_times": {"this_property": ["HSE06 single point with band energies (32 atoms, 4 k-points, bands at 3 k-points): 28 s on 32 vCPUs (AMD EPYC).", "r²SCAN+rVV10 single point with independent-particle optics (32 atoms, 18 k-points, 406 bands, k·p interpolation between the k-points): 84 s on 16 vCPUs (AMD EPYC).", "r²SCAN+rVV10 single point with independent-particle optics (32 atoms, 18 k-points, 1 k-point for the optics, 64 empty bands): 60 s on 16 vCPUs (AMD EPYC).", "Together these used 53 vCPU-minutes."]}}